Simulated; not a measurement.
{"formula": "K6MnTe4", "space_group": "P6_3mc", "property": "phonon spectrum", "method": {"name": "harmonic phonons by finite displacements in r²SCAN+rVV10", "program": "The DFT code for the forces and phonopy 4.13 for the interpolation, with our own scripts for the force constants and sums", "known_error": "In our tests of r²SCAN on magnetic insulators, mostly with a U, the highest optical frequency at Γ, without any longitudinal shift, was typically 1% from the measured one and at worst 35% (17 crystals), and the entropy, which lacks the spins' part, up to 22% too low (4)."}, "notes": ["The force constants are from frozen waves at 4 distinct wavevectors, on a superlattice that is at least 16 Å across.", "The LO–TO splitting is from Born charges and ε∞ found by perturbation theory with PBEsol+U, on the crystal as relaxed in PBEsol+U, with a U of 3.9 eV on Mn, so the longitudinal modes and the highest frequency are less sure than the rest.", "The optical frequencies at Γ are without the shift of the longitudinal modes.", "The sums over the modes are given whether or not the crystal survives to each temperature, and leave out anharmonicity, thermal expansion and the spins' part.", "An instability between the calculated wavevectors could be missed, as could a weak one to a uniform strain.", "The Debye temperature is that of a Debye spectrum with the same mean frequency, and can lie far from the usual one, which rests on the sound waves.", "The dispersion's lines are in the reciprocal axes of the conventional cell, and run from Γ up to the wave that doubles the primitive cell. A point with * is interpolated, which is least sure for the lowest branches, and can make a real mode imaginary. At ζ = 0 the longitudinal modes have their shift for that direction.", "The values leave out spin–orbit coupling.", "The remaining notes are on the crystal's structure and ground state.", "Without a U, the gap in r²SCAN+rVV10 of a compound with moments on an open d shell can be several times too narrow.", "r²SCAN+rVV10 can choose the wrong magnetic order, or give one to a crystal that really has none."], "values": {"has_imaginary_modes": false, "highest_frequency_cm-1": 189, "optical_frequencies_at_gamma_cm-1": [41, 41, 49, 49, 50, 50, 50, 54, 57, 60, 60, 63, 63, 73, 75, 75, 76, 77, 77, 82, 82, 82, 84, 84, 86, 94, 96, 96, 96, 96, 96, 99, 100, 100, 105, 106, 106, 108, 110, 110, 111, 114, 114, 115, 120, 120, 123, 124, 124, 131, 137, 141, 145, 145, 149, 151, 151, 169, 172, 173, 173, 182, 182], "highest_longitudinal_frequency_at_gamma_cm-1": 188, "frequencies_at_zone_boundary_cm-1": {"M": [24, 25, 35, 35, 47, 47, 47, 51, 51, 55, 56, 59, 62, 63, 66, 68, 70, 73, 73, 73, 73, 75, 80, 80, 82, 82, 83, 86, 90, 91, 93, 94, 99, 100, 100, 102, 104, 104, 106, 107, 108, 110, 110, 114, 115, 115, 116, 120, 120, 123, 125, 127, 129, 132, 144, 145, 149, 151, 154, 159, 170, 170, 175, 176, 178, 189], "A": [25, 25, 25, 25, 41, 41, 41, 41, 41, 41, 55, 55, 55, 55, 56, 56, 66, 66, 79, 79, 79, 79, 88, 88, 88, 88, 88, 88, 96, 96, 97, 97, 98, 98, 98, 98, 106, 106, 106, 106, 114, 114, 114, 114, 118, 118, 118, 118, 118, 118, 123, 123, 137, 137, 145, 145, 149, 149, 149, 149, 177, 177, 178, 178, 178, 178], "L": [30, 30, 30, 30, 33, 33, 40, 40, 51, 51, 56, 56, 62, 62, 67, 67, 68, 68, 75, 75, 75, 75, 84, 84, 85, 85, 85, 85, 94, 94, 95, 95, 100, 100, 103, 103, 107, 107, 108, 108, 111, 111, 113, 113, 116, 116, 116, 116, 120, 120, 122, 122, 127, 127, 145, 145, 150, 150, 156, 156, 173, 173, 178, 178, 182, 182]}, "dispersion_cm-1": {"(ζ, 0, 0)": {"ζ = 0": [0, 0, 0, 41, 41, 49, 49, 50, 50, 50, 54, 57, 60, 60, 63, 63, 73, 75, 75, 76, 77, 77, 82, 82, 82, 84, 84, 86, 94, 96, 96, 96, 96, 99, 100, 100, 100, 105, 106, 106, 108, 110, 111, 111, 114, 115, 120, 120, 123, 124, 124, 128, 131, 137, 141, 145, 145, 149, 151, 160, 169, 172, 173, 173, 182, 188], "ζ = 1/4*": [15, 15, 28, 39, 43, 45, 47, 50, 52, 53, 55, 58, 60, 62, 65, 67, 72, 73, 74, 75, 76, 77, 81, 81, 82, 84, 84, 85, 93, 93, 94, 95, 97, 98, 101, 101, 102, 105, 107, 107, 109, 109, 111, 111, 114, 116, 118, 119, 122, 123, 125, 127, 130, 134, 143, 144, 150, 150, 151, 160, 169, 171, 174, 175, 180, 189], "ζ = 1/2": [24, 25, 35, 35, 47, 47, 47, 51, 51, 55, 56, 59, 62, 63, 66, 68, 70, 73, 73, 73, 73, 75, 80, 80, 82, 82, 83, 86, 90, 91, 93, 94, 99, 100, 100, 102, 104, 104, 106, 107, 108, 110, 110, 114, 115, 115, 116, 120, 120, 123, 125, 127, 129, 132, 144, 145, 149, 151, 154, 159, 170, 170, 175, 176, 178, 189]}, "(ζ, ζ, 0)": {"ζ = 0": [0, 0, 0, 41, 41, 49, 49, 50, 50, 50, 54, 57, 60, 60, 63, 63, 73, 75, 75, 76, 77, 77, 82, 82, 82, 84, 84, 86, 94, 96, 96, 96, 96, 99, 100, 100, 100, 105, 106, 106, 108, 110, 111, 111, 114, 115, 120, 120, 123, 124, 124, 128, 131, 137, 141, 145, 145, 149, 151, 160, 169, 172, 173, 173, 182, 188], "ζ = 1/3*": [29, 29, 36, 36, 36, 47, 48, 52, 52, 58, 60, 60, 61, 61, 68, 68, 70, 70, 72, 72, 74, 76, 79, 79, 80, 80, 86, 87, 90, 90, 92, 96, 97, 97, 102, 103, 103, 105, 105, 108, 108, 112, 112, 113, 114, 116, 117, 117, 121, 126, 126, 126, 128, 128, 145, 146, 150, 150, 156, 156, 170, 170, 175, 178, 178, 188], "ζ = 1/2": [24, 25, 35, 35, 47, 47, 47, 51, 51, 55, 56, 59, 62, 63, 66, 68, 70, 73, 73, 73, 73, 75, 80, 80, 82, 82, 83, 86, 90, 91, 93, 94, 99, 100, 100, 102, 104, 104, 106, 107, 108, 110, 110, 114, 115, 115, 116, 120, 120, 123, 125, 127, 129, 132, 144, 145, 149, 151, 154, 159, 170, 170, 175, 176, 178, 189]}, "(0, 0, ζ)": {"ζ = 0": [0, 0, 0, 41, 41, 49, 49, 50, 50, 50, 54, 57, 60, 60, 63, 63, 73, 75, 75, 77, 77, 77, 82, 82, 84, 84, 86, 87, 94, 96, 96, 96, 96, 97, 99, 100, 100, 106, 106, 106, 108, 110, 110, 111, 114, 114, 120, 120, 120, 124, 124, 131, 137, 137, 141, 145, 145, 149, 151, 151, 172, 173, 173, 179, 182, 182], "ζ = 1/4*": [15, 15, 24, 38, 38, 42, 42, 46, 46, 47, 54, 54, 54, 57, 61, 61, 70, 71, 78, 78, 80, 80, 83, 83, 86, 86, 86, 87, 95, 97, 97, 97, 97, 98, 98, 102, 102, 102, 109, 109, 109, 109, 113, 115, 115, 115, 119, 119, 120, 122, 122, 128, 137, 138, 142, 147, 147, 148, 150, 150, 174, 175, 175, 179, 181, 181], "ζ = 1/2": [25, 25, 25, 25, 41, 41, 41, 41, 41, 41, 55, 55, 55, 55, 56, 56, 66, 66, 79, 79, 79, 79, 88, 88, 88, 88, 88, 88, 96, 96, 97, 97, 98, 98, 98, 98, 106, 106, 106, 106, 114, 114, 114, 114, 118, 118, 118, 118, 118, 118, 123, 123, 137, 137, 145, 145, 149, 149, 149, 149, 177, 177, 178, 178, 178, 178]}}, "density_of_states": {"bin_width_cm-1": 10, "percent_of_modes": [0, 1, 3, 4, 5, 6, 7, 8, 9, 9, 11, 11, 7, 1, 5, 4, 0, 7, 2]}, "mean_frequency_cm-1": 99, "mean_frequency_by_element_cm-1": {"K": 104, "Mn": 149, "Te": 78}, "debye_temperature_of_the_mean_frequency_K": 189, "widest_gap_cm-1": 9, "branch_groups": [{"branches": 60, "range_cm-1": [0, 160], "kinetic_energy_percent": {"K": 59, "Te": 38}}, {"branches": 6, "range_cm-1": [169, 189], "kinetic_energy_percent": {"Mn": 73, "Te": 21}}], "zero_point_energy_meV_per_atom": 18.4, "vibrational_free_energy_meV_per_atom": {"50 K": 17, "100 K": 9, "200 K": -22, "298 K": -64, "600 K": -239, "1000 K": -531}, "vibrational_entropy_J_per_K_mol_atoms": {"50 K": 8.9, "100 K": 21.1, "200 K": 36.7, "298 K": 46.3, "600 K": 63.6, "1000 K": 76.3}, "isochoric_heat_capacity_J_per_K_mol_atoms": {"50 K": 13.7, "100 K": 20.8, "200 K": 23.8, "298 K": 24.4, "600 K": 24.8, "1000 K": 24.9}, "isochoric_specific_heat_at_298_K_J_per_g_K": 0.336, "mean_on_site_force_constant_N_per_m": {"K": 27, "Mn": 80, "Te": 56}, "rms_displacement_along_one_axis_at_298_K_Å": {"K": 0.178, "Mn": 0.138, "Te": 0.149}, "rms_displacement_along_one_axis_at_0_K_Å": {"K": 0.069, "Mn": 0.052, "Te": 0.047}, "rms_displacement_by_axis_at_298_K_Å": {"K": {"c": 0.194, "perpendicular to c": 0.169}, "Mn": {"c": 0.152, "perpendicular to c": 0.13}, "Te": {"c": 0.163, "perpendicular to c": 0.141}}}, "structure": {"cell": {"a": 10.932, "c": 8.241}, "sites": [["K", "6c", 0.1481, 0.8519, 0], ["K", "6c", 0.4767, 0.5233, 0.3123], ["Mn", "2b", "1/3", "2/3", 0.6938], ["Te", "2b", "1/3", "2/3", 0.0299], ["Te", "6c", 0.194, 0.806, 0.5916]], "relaxed_in": "r²SCAN+rVV10", "starting_structure": "a measured one from the Crystallography Open Database"}, "ground_state": {"method": "r²SCAN+rVV10", "program": "dft", "energy_above_hull_meV_per_atom": 0, "magnetic_order": "antiferromagnetic"}, "notes_on_the_results": {"notes": ["The zone's boundary is listed only where a wave doubles the cell. The softest mode there has 66% of its kinetic energy on Te and 26% on K, and moves the atoms mostly perpendicular to c.", "The forces are those of its calculated antiferromagnetic order at 0 K.", "The remaining notes are on the crystal's structure and ground state.", "The spins lie 7.5 Å or more apart and hardly couple, so they would be paramagnetic at all but the lowest temperatures."]}, "run_times": {"this_property": ["r²SCAN+rVV10 single point, 63 runs (spin-polarised): from 38 s (22 atoms, 48 k-points) to 2.8 min (44 atoms, 24 k-points) on 16 vCPUs (AMD EPYC), summing to 2.0 h.", "PBEsol+U single point (22 atoms, 3×3×3 k-mesh, spin-polarised): 46 s on 4 vCPUs (AMD EPYC).", "PBEsol+U relaxation, 2 runs (22 atoms, spin-polarised): 35 s (3×3×3 k-mesh, 6 steps) and 38 s (80 k-points, 2 steps) on 16 vCPUs (AMD EPYC).", "PBEsol+U single point with band energies, 2 runs (22 atoms, 80 k-points, spin-polarised): 34 s (bands at 5 k-points) and 60 s (bands at 33 k-points) on 16 vCPUs (AMD EPYC).", "PBEsol+U DFPT permittivity and Born charges with their ground state (22 atoms, 36 k-points, further k-points of its own for the field's response, spin-polarised): 2.7 min on 16 vCPUs (AMD EPYC).", "phonopy, phonon spectrum and thermal properties from given force constants (22 atoms): 3 s on 4 vCPUs (AMD EPYC).", "phonopy, phonon density of states from given force constants (22 atoms): 2 s on 4 vCPUs (AMD EPYC).", "phonopy, phonon dispersion from given force constants (22 atoms): 2 s on 4 vCPUs (AMD EPYC).", "Together these used 34 vCPU-hours."]}}